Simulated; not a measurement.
{"formula": "RbK4I5", "space_group": "I4/mmm", "property": "effective masses", "method": {"name": "r²SCAN+rVV10 without spin–orbit coupling or phonons, as the bare bands' conductivity masses, averaged over each edge's carriers at 300 K", "program": "The DFT code and BoltzTraP2 26.3.1", "known_error": "In our tests against HSE06 with spin–orbit coupling, r²SCAN's mean masses were 8% off for the electrons of 12 semiconductors and 13% off for the holes of nine, which were mostly too light."}, "notes": ["A carrier's mass is the harmonic mean over directions.", "The distance to the next band is the least at one k-point, among the states within 0.1 eV of the edge.", "Spin–orbit coupling on its heavy atoms can change the masses markedly.", "Spin–orbit coupling splits a degenerate valence top, and can make the holes' density-of-states mass lighter.", "The remaining notes are on the crystal's structure and ground state.", "The gap of a halide in r²SCAN+rVV10 is typically 25 to 35% too narrow, by our tests.", "With spin–orbit coupling a gap in r²SCAN+rVV10 is usually too narrow, so it needn't be nearer the real one than the gap without."], "structure": {"cell": {"a": 5.003, "c": 35.323}, "sites": [["Rb", "2a", 0, 0, 0], ["K", "4e", 0, 0, 0.2009], ["K", "4e", 0, 0, 0.3992], ["I", "2b", 0, 0, 0.5], ["I", "4e", 0, 0, 0.1022], ["I", "4e", 0, 0, 0.2999]], "relaxed_in": "r²SCAN+rVV10", "starting_structure": "a calculated one from the Alexandria database"}, "values": {"electron_mass_mₑ": 0.34, "electron_density_of_states_mass_mₑ": 0.34, "effective_density_of_conduction_states_at_300_K_per_cm3": 4.9e+18, "conduction_bottom_at": "Γ", "distance_to_the_next_conduction_band_eV": 0.49, "hole_mass_mₑ": 2.8, "hole_masses_by_direction_mₑ": {"in the ab plane": 2.5, "along c": 3.7}, "hole_density_of_states_mass_mₑ": 4.3, "effective_density_of_valence_states_at_300_K_per_cm3": 2.3e+20, "valence_top_at": "Γ", "distance_to_the_next_valence_band_eV": 0.0}, "ground_state": {"method": "r²SCAN+rVV10", "program": "dft", "energy_above_hull_meV_per_atom": 3, "magnetic_order": "none"}, "notes_on_the_results": {"notes": ["Three bands meet at the valence top, to within 5 meV."]}, "run_times": {"this_property": ["r²SCAN+rVV10 single point with band energies (10 atoms, 25 k-points, bands at 21 k-points): 18 s on 4 vCPUs (Intel Xeon).", "r²SCAN+rVV10 single point with band energies, 5 runs (10 atoms, 25 k-points): from 9 s (bands at 88 k-points) to 32 s (bands at 320 k-points) on 16 vCPUs (Intel Xeon), summing to 91 s.", "BoltzTraP2, band interpolation and Boltzmann transport (10 atoms, 14 bands, 234 irreducible k-points): 7 s on 4 vCPUs (AMD EPYC).", "Together these used 26 vCPU-minutes."]}}